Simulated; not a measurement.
{"formula": "K5CuO2Se", "space_group": "P4/mmm", "property": "relaxed structure and formation energy", "method": {"name": "r²SCAN+rVV10", "program": "dft"}, "notes": ["A learned potential took the relaxation's first steps, and DFT finished it. No distortion of lower symmetry was looked for, except any that an order of spins or orbitals brings, so the crystal may be unstable against one.", "The hull is built from a list of measured and predicted phases of these elements, in the same method. Most of those were relaxed by a learned potential and then loosely by DFT, which in a few left the potential's cell as it was.", "In our tests the cohesive energies of 22 transition metals missed by 0.4 eV per atom on average, and a compound carries its elements' errors in proportion.", "A label such as K1 counts that element's sites, in the structure's order.", "The formation energy is relative to bcc K, fcc Cu, O₂ molecules and trigonal Se.", "Our list of phases has no other structure of this formula, so none was compared.", "r²SCAN binds monovalent Cu in oxides too weakly against divalent Cu and the metal, by about 0.1 eV for each Cu atom in our test against measurement. So it makes Cu₂O unstable against CuO and Cu, though the real one is stable.", "r²SCAN+rVV10 puts Cu's and Ag's filled d levels too high, so such a compound's gap is typically 0.6 to 1.1 eV too narrow, and can close."], "values": {"formation_energy_eV_per_atom": -1.257, "energy_above_hull_meV_per_atom": 0, "cohesive_energy_eV_per_atom": 3.16, "band_gap_eV": 1.41, "gap_is_direct": false, "least_direct_gap_eV": 1.46, "density_g_per_cm3": 2.56, "volume_Å3_per_atom": 26.63, "magnetic_order": "none", "dimensions_of_bonding": 3, "is_polar": false, "nearest_neighbours_Å": {"Cu–O": 1.78, "K–O": 2.6, "K–Se": 3.45}, "neighbours": {"K1": "2 O at 2.60 Å (180° apart), 8 K at 3.45 Å and 4 Se at 3.70 Å [KO₂Se₄ octahedron, uneven bonds]", "K2": "2 O at 2.64 Å (165° apart), 2 Cu at 3.38 Å, 2 K at 3.45 Å and 2 Se at 3.45 Å", "Cu": "2 O at 1.78 Å (180° apart)", "O": "1 Cu at 1.78 Å and 5 K (1 at 2.60 and 4 at 2.64 Å) [OCuK₅ octahedron, angles 82 to 98°]", "Se": "12 K (8 at 3.45 and 4 at 3.70 Å) [SeK₁₂ cuboctahedron]"}, "lowest_mixture_of_other_formulas": [{"formula": "K3CuO2", "space_group": "P4_12_12", "share_of_atoms": 0.667, "formation_energy_eV_per_atom": -1.22, "structure_is_from": "the Materials Project"}, {"formula": "K2Se", "space_group": "Fm-3m", "share_of_atoms": 0.333, "formation_energy_eV_per_atom": -1.292, "structure_is_from": "the Materials Project"}], "energy_above_that_mixture_meV_per_atom": -13}, "structure": {"cell": {"a": 5.233, "c": 8.752}, "sites": [["K", "1a", 0, 0, 0], ["K", "4i", 0, 0.5, 0.2561], ["Cu", "1b", 0, 0, 0.5], ["O", "2g", 0, 0, 0.2966], ["Se", "1c", 0.5, 0.5, 0]], "relaxed_in": "r²SCAN+rVV10", "before_relaxation": {"source": "a calculated one, made by putting other elements into a structure from the Materials Project or the Crystallography Open Database and relaxing it with the learned potential PET-OMat", "space_group": "P4/mmm", "cell": {"a": 5.348, "c": 8.88}, "sites": [["K", "1a", 0, 0, 0], ["K", "4i", 0, 0.5, 0.2575], ["Cu", "1b", 0, 0, 0.5], ["O", "2g", 0, 0, 0.2965], ["Se", "1c", 0.5, 0.5, 0]]}}, "notes_on_the_results": {"notes": ["The relaxed crystal is itself among the listed phases, one from Alexandria.", "No moments survive from a start with parallel spins.", "The band gap is indirect, from Z to X. The least direct gap lies at Γ."], "on_the_method": {"known_error": "On compounds with a large volume per atom in our tests, it missed measured formation enthalpies by 0.06 eV per atom and volumes by 1.7% on average. Its competing phases and elements may have used any of our builds. Put on one zero, their energies agreed within 0.13 meV per atom in nine of ten, but about one magnetic run in fifty ended in another state."}}, "run_times": {"relaxation_and_ground_state": ["The learned potential PET-MAD, first guess at the structure, which DFT may not use (9 atoms): 18 s on 4 vCPUs (AMD EPYC).", "r²SCAN+rVV10 single point, 2 runs (9 atoms): 8 s (36 k-points, spin-polarised) and 10 s (150 k-points) on 4 vCPUs (Intel Xeon).", "r²SCAN+rVV10 relaxation (9 atoms, 36 k-points, 5 steps): 12 s on 4 vCPUs (Intel Xeon).", "r²SCAN+rVV10 single point with band energies, 2 runs (9 atoms, 36 k-points): 5 s (bands at 16 k-points) and 12 s (bands at 46 k-points) on 4 vCPUs (Intel Xeon).", "Together these used 4.3 vCPU-minutes."]}}